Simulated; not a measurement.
{"formula": "V(OH)F", "space_group": "P2_12_12_1", "property": "refractive index and optical absorption", "method": {"name": "r²SCAN+U by independent particles, moved to HSE06's gap, without excitons, local fields, phonons or spin–orbit coupling", "program": "dft", "known_error": "We have no test on magnets, and in our tests on 54 other crystals with direct gaps over 1.2 eV, it missed the refractive index measured below the gap by 3% on average."}, "notes": ["In a magnet one shift for all transitions is crude, and those within an ion's own shell, which colour many such crystals, are missing.", "The onsets share the error of HSE06's gap. In our tests on seven magnetic oxides of Ti or V, HSE06's gap was 0.9 to 2.2 eV wider than the measured one.", "The remaining notes are on the crystal's structure and ground state.", "In our tests on oxides, the gap in r²SCAN with a U missed measured ones by 0.5 eV on average, and was about as often too wide as too narrow.", "r²SCAN+U can choose the wrong magnetic order, or give one to a crystal that really has none."], "caution": "Some of these results are doubtful; see the notes after them.", "structure": {"cell": {"a": 4.691, "b": 5.214, "c": 6.239}, "sites": [["V", "4a", 0.2455, 0.0049, 0.1252], ["O", "4a", 0.016, 0.3557, 0.1236], ["H", "4a", 0.1788, 0.4706, 0.1219], ["F", "4a", 0.0012, 0.3375, 0.6255]], "relaxed_in": "r²SCAN+U (U = 1 eV on V)", "starting_structure": "a calculated one from the Open Quantum Materials Database"}, "values": {"refractive_index_at_long_wavelengths": 1.69, "electronic_permittivity": 2.86, "refractive_index_at_589_nm": 1.72, "refractive_index_at_589_nm_by_polarisation": {"along a": 1.71, "along b": 1.71, "along c": 1.73}, "birefringence_at_long_wavelengths": 0.017, "birefringence_at_589_nm": 0.021, "abbe_number": 42, "onset_of_direct_absorption_at_1_per_μm_eV": 4.51, "onset_above_band_gap_eV": 1.08, "onset_of_direct_absorption_at_10_per_μm_eV": 5.19, "direct_absorption_at_589_nm_per_μm": 0, "efficiency_of_an_ideal_solar_cell_0.5_μm_thick_by_direct_absorption_percent": 0.1}, "ground_state": {"method": "r²SCAN+U", "program": "dft", "energy_above_hull_meV_per_atom": 32, "magnetic_order": "antiferromagnetic"}, "notes_on_the_results": {"notes": ["Every transition is moved up by 0.99 eV, which makes the least direct gap 3.51 eV, as in HSE06. The band gap in HSE06 is 3.43 eV, and without phonons nothing is absorbed between the two.", "The transition across r²SCAN+U's least direct gap is weak: its Kane energy 2|p|²/m is 0.01 eV, as a mean over polarisations (0.00 along a, 0.01 along b and 0.03 along c). That is summed over the 5 transitions within about 0.03 eV of the lowest. No transition at that point up to 3.0 eV higher has a mean Kane energy of 1 eV.", "Direct absorption that is under 1 per μm, but can still matter in a thick piece, begins at the least direct gap of 3.51 eV.", "The polarisations' onsets lie close together: their spread, from where one reaches 1 per μm to where all do, is 0.07 eV.", "Up to 11 eV, the mean ε₂, smoothed by 0.1 eV, has a peak of 1.5 at 6.0 eV.", "The order of its spins splits polarisations that the given structure makes alike, so the spread of the onsets is unsure, and the birefringence may owe something to that order."]}, "run_times": {"this_property": ["HSE06 single point with band energies (32 atoms, 36 k-points, bands at 7 k-points, spin-polarised): 78 s on 16 vCPUs (Intel Xeon).", "r²SCAN+U single point with independent-particle optics (32 atoms, 120 k-points, 60-point k-mesh for the optics, 224 bands, k·p interpolation between the k-points, spin-polarised): 2.5 min on 16 vCPUs (Intel Xeon).", "r²SCAN+U single point with independent-particle optics (32 atoms, 120 k-points, 1 k-point for the optics, 85 empty bands, spin-polarised): 1.7 min on 16 vCPUs (Intel Xeon).", "Together these used 89 vCPU-minutes."]}}